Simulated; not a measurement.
{"formula": "CoSb3", "space_group": "Im-3", "property": "electric field gradients and quadrupole couplings", "method": {"name": "r²SCAN", "program": "dft", "known_error": "In our tests on 74 crystals, 83 quadrupole couplings of various elements lay typically 10% from the measured ones, and within 25% four times in five, though small ones can be far off."}, "notes": ["The gradients are for atoms at rest. Vzz is the tensor's principal value of largest size. A coupling is the size of eQVzz/h, for the isotope's tabulated quadrupole moment Q (Stone, IAEA, INDC(NDS)-0833, 2021).", "Spin–orbit coupling is left out, which can move the gradients at and beside Sb. In our tests it moved some heavy elements' by next to nothing, and Bi's in Bi₂Se₃ by over half."], "caution": "The crystal's structure or ground state is in some doubt; see the notes after the results.", "structure": {"cell": {"a": 9.056}, "sites": [["Co", "8c", 0.25, 0.25, 0.25], ["Sb", "24g", 0, 0.1586, 0.334]], "relaxed_in": "r²SCAN", "starting_structure": "a measured one from the Crystallography Open Database"}, "values": {"sites": {"Co": {"Vzz_1e21_V_per_m2": -1.75, "asymmetry": 0.0, "isotope": "59Co", "quadrupole_coupling_size_MHz": 17.8, "highest_NQR_line_MHz": 3.81}, "Sb": {"Vzz_1e21_V_per_m2": -17.2, "asymmetry": 0.64, "Vzz_axis": "along ⟨100⟩", "isotope": "121Sb", "quadrupole_coupling_size_MHz": 226, "highest_NQR_line_MHz": 63.4}}}, "ground_state": {"method": "r²SCAN", "program": "dft", "energy_above_hull_meV_per_atom": 0, "magnetic_order": "none"}, "notes_on_the_results": {"notes": ["By Löwdin's projections, Sb's p orbital along the axis of Vzz holds 1.20 electrons, and the two across it 1.05 each on average. These counts move charge from anions to cations, so they compare only between sites with like neighbours, and to about 0.03 electron. In our tests an imbalance of under 0.2 electron followed the gradient poorly.", "The remaining notes are on the crystal's structure and ground state.", "In r²SCAN, a gap as narrow as this crystal's is often half the real one, or less."]}, "run_times": {"this_property": ["r²SCAN single point with electric field gradients (16 atoms, 5×5×5 k-mesh): 17 s on 4 vCPUs (Intel Xeon).", "r²SCAN single point (16 atoms, 5×5×5 k-mesh): 24 s on 4 vCPUs (Intel Xeon).", "Together these used 2.7 vCPU-minutes."]}}